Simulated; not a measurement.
{"formula": "Y3AgIn3", "space_group": "C2/m", "property": "relaxed structure and formation energy", "method": {"name": "r²SCAN", "program": "dft", "known_error": "On alloys and other crystals with few anions or none in our tests, it missed measured formation enthalpies by 0.05 eV per atom and volumes by 1.5% on average. Its competing phases and elements may have used any of our builds. Put on one zero, their energies agreed within 0.13 meV per atom in nine of ten, but about one magnetic run in fifty ended in another state."}, "notes": ["A learned potential took the relaxation's first steps, and DFT finished it. No distortion of lower symmetry was looked for, except any that an order of spins or orbitals brings, so the crystal may be unstable against one.", "The hull is built from a list of measured and predicted phases of these elements, in the same method. Most of those were relaxed by a learned potential and then loosely by DFT, which in a few left the potential's cell as it was.", "In our tests the cohesive energies of 22 transition metals missed by 0.4 eV per atom on average, and a compound carries its elements' errors in proportion.", "The states at the Fermi level are averaged over about 0.1 eV.", "A label such as Y1 counts that element's sites, in the structure's order.", "The formation energy is relative to hcp Y (ferromagnetic in r²SCAN, unlike the real metal; the moments lower that metal by about 40 meV per Y atom), fcc Ag and tetragonal In.", "Our list of phases has no other structure of this formula, so none was compared."], "values": {"formation_energy_eV_per_atom": -0.556, "energy_above_hull_meV_per_atom": 18, "cohesive_energy_eV_per_atom": 3.76, "band_gap_eV": 0.0, "states_at_fermi_level_per_eV_per_atom": 0.59, "unenhanced_sommerfeld_coefficient_mJ_per_K2_per_mol_of_atoms": 1.39, "density_g_per_cm3": 6.47, "volume_Å3_per_atom": 26.38, "magnetic_order": "none", "dimensions_of_bonding": 3, "is_polar": false, "nearest_neighbours_Å": {"Ag–In": 2.72, "In–In": 2.87, "Y–In": 3.15}, "neighbours": {"Y1": "7 In at 3.21 to 3.48 Å, 4 Ag (2 at 3.24, 1 at 3.35 and 1 at 3.52 Å) and 1 Y at 3.71 Å", "Y2": "7 In at 3.15 to 3.38 Å and 2 Y at 3.67 and 3.74 Å", "Y3": "6 In at 3.19 to 3.36 Å, 2 Ag at 3.33 Å and 2 Y at 3.67 and 3.71 Å", "Ag": "4 In (2 at 2.72, 1 at 2.81 and 1 at 3.00 Å) and 6 Y at 3.24 to 3.52 Å", "In1": "3 Ag (2 at 2.72 and 1 at 3.00 Å), 1 In at 2.88 Å and 6 Y at 3.25 to 3.48 Å", "In2": "2 In at 2.87 and 2.92 Å and 7 Y at 3.15 to 3.38 Å", "In3": "1 Ag at 2.81 Å, 1 In at 2.92 Å and 7 Y at 3.19 to 3.36 Å"}, "lowest_mixture_of_other_formulas": [{"formula": "YIn", "space_group": "Cmcm", "share_of_atoms": 0.571, "formation_energy_eV_per_atom": -0.621, "structure_is_by_analogy": true}, {"formula": "YAgIn", "space_group": "P-62m", "share_of_atoms": 0.429, "formation_energy_eV_per_atom": -0.513, "structure_is_by_analogy": true}], "energy_above_that_mixture_meV_per_atom": 18}, "structure": {"cell": {"a": 11.228, "b": 4.632, "c": 15.035, "beta": 109.17}, "sites": [["Y", "4i", 0.0377, 0, 0.3837], ["Y", "4i", 0.1005, 0, 0.9225], ["Y", "4i", 0.2321, 0, 0.2266], ["Ag", "4i", 0.259, 0, 0.6125], ["In", "4i", 0.3658, 0, 0.4536], ["In", "4i", 0.382, 0, 0.9245], ["In", "4i", 0.4819, 0, 0.768]], "relaxed_in": "r²SCAN", "before_relaxation": {"source": "a calculated one from the Alexandria database", "space_group": "C2/m", "cell": {"a": 11.29, "b": 4.646, "c": 15.037, "beta": 108.94}, "sites": [["Y", "4i", 0.0344, 0, 0.3824], ["Y", "4i", 0.1012, 0, 0.9226], ["Y", "4i", 0.2314, 0, 0.2254], ["Ag", "4i", 0.2601, 0, 0.6142], ["In", "4i", 0.3652, 0, 0.4544], ["In", "4i", 0.381, 0, 0.925], ["In", "4i", 0.4841, 0, 0.7687]]}}, "notes_on_the_results": {"notes": ["The YIn in the mixture lies 17 meV per atom below a measured form, which is in space group Pm-3m (COD 1539397).", "No lower state came from starting with parallel or opposed spins. The first, coarse run had moments, which died in the relaxation."]}, "run_times": {"relaxation_and_ground_state": ["The learned potential PET-MAD, first guess at the structure, which DFT may not use (14 atoms): 15 s on 4 vCPUs (AMD EPYC).", "r²SCAN single point (14 atoms, 36 k-points, spin-polarised): 54 s on 4 vCPUs (AMD EPYC).", "r²SCAN single point, 11 runs (14 atoms): from 6 s (120 k-points, light settings) to 22 s (120 k-points, spin-polarised, light settings) on 16 vCPUs (AMD EPYC), summing to 2.8 min.", "r²SCAN relaxation, 2 runs (14 atoms, 120 k-points, spin-polarised, 5 steps): 40 to 44 s each on 16 vCPUs (AMD EPYC).", "r²SCAN single point with band energies (14 atoms, 144 k-points, bands at 178 k-points): 68 s on 16 vCPUs (Intel Xeon).", "Together these used 90 vCPU-minutes."]}}